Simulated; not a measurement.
{"molecule": "Bi(NMe2)2", "what": "The cross section and rate for the ionisation of bis(dimethylamido)bismuth by electrons, with its polarisability, in the gas", "formula": "C4H12BiN2", "ligands": {"NMe2": "dimethylamido"}, "about": "Each species is calculated as one molecule in vacuum, in its lowest form found. Molecules are chosen to fill series, and some have never been made.", "series": ["The ions of M(NMe2)2, in the gas", "The ions of BiX2, in the gas", "The ions of Bi(NMe2)ₙ, in the gas"], "method": {"structure": "The lowest form found of the neutral, a doublet, from starts that the learned potential OrbMol-v2 proposed. It was relaxed in ωB97X-D3(BJ), in PySCF.", "cross_section": "The binary-encounter-Bethe (BEB) model of Kim and Rudd (Phys. Rev. A 50, 3954), a formula with no fitted constant, on the binding and kinetic energies of Hartree–Fock orbitals from PySCF 2.15.1. Those are in def2-TZVP. The level with the largest share (94%) of the orbital that ωB97X-D3(BJ)'s ion lacks is moved to ωB97M-V's vertical ionisation energy, as is any that lies above that, and the others keep Hartree–Fock's energies, which are often too deep. The rates depend strongly on those levels, so they're rougher than the peak. It's the total over all the ions that a collision gives, but leaves out excitation followed by autoionisation. Orbitals of like energies are listed together. Atoms beyond Ne have that basis uncontracted, and SBKJC core potentials, after Huo and Kim (Chem. Phys. Lett. 319, 576). Ionisation from those cores is left out.", "on_G₀W₀'s_levels": "The same sum, on ωB97X-D3(BJ)'s orbitals in that basis, with their binding energies from PySCF's G₀W₀ (density-fitted, by analytic continuation), and with no level moved. Each estimates a band of the photoelectron spectrum, without spin–orbit coupling, though beyond about 20 eV a real band often breaks up into satellites. Levels that DFT puts deeper than 40 eV only keep DFT's energies, and are marked so. A level's make-up is Löwdin's, in the free atoms' orbitals. Each spin has levels of its own, which only roughly stand for the ion's multiplets.", "dipole_and_polarisability": "ωB97M-V without its VV10 term, in PySCF, with all electrons in x2c-TZVPPall and diffuse functions. The polarisability is the electronic part alone, from the dipole in small static fields."}, "checks_against_measurements": ["On 13 measured peak cross sections of main-group molecules (etchants, CO2 and halides of Si, Ga, Ge and Sn), BEB on Hartree–Fock's levels is off by a mean of 1.54 Å² (20.6%), and it misses the limits that were set beforehand (20% in values, 50% in their differences, and 85% of those with the right sign). Its mean signed error is -9.8%, and its largest is 3.71 Å². Its differences between related molecules are 38% off, and 10 of the 11 that are clearly not zero have the right sign. On those 13, BEB on G₀W₀'s levels is off by 22.7%, and misses the limits too. On 7 more (alcohols, oxides of nitrogen and C2H2), which are too few to judge, the two are off by 12.5% and 20.6%, or 16.1% and 19.5% with a rough value for SiMe4.", "The rates, and the cross sections away from the peak, aren't checked.", "On 240 measured photoelectron bands up to 20 eV, of 50 small closed-shell molecules with no metal (matched in order), G₀W₀ is off by a mean of 0.24 eV (1.6%) and at most 1.0 eV, which passes the limit of 3% that was set beforehand. On 58 measured first bands of closed shells, many with heavy atoms, G₀W₀ is off by a mean of 0.15 eV (1.3%) and at most 0.5 eV, which passes the limit of 3% that was set beforehand. Radicals' aren't checked.", "On 16 measured polarisabilities (of hydrides, halides, three metallocenes and OsO4), ωB97M-V is off by a mean of 0.31 Å³ (3.6%), which passes the limit of 6% that was set beforehand, as do its trends. It had no case like this one, so this counts as unchecked."], "vertical_ionisation_energy_eV": {"ωB97M-V": 6.59, "PBE0-D3(BJ)": 6.43, "r²SCAN-D4": 6.35, "B2GP-PLYP-D3(BJ)": 6.33, "CCSD(T)": 6.36}, "Hartree–Fock_orbitals_[binding_eV,kinetic_eV,electrons]": [[7.3, 19.8, 1, "moved to the ionisation energy"], [8.5, 38.9, 1], [8.9, 39.6, 1], [9.4, 37.1, 1], [10.1, 31.7, 1], [10.9, 30.9, 1], [11.3, 32.7, 1], [11.9, 37.7, 2], [13.6, 33.6, 4], [14.4, 27.2, 4], [15.2, 23.5, 1], [15.5, 24.7, 1], [15.7, 34.5, 2], [16.1, 32.5, 2], [16.5, 27.0, 3], [16.8, 26.1, 3], [19.1, 25.2, 1], [19.8, 25.9, 1], [22.1, 38.7, 2], [23.0, 30.7, 2], [25.5, 36.8, 4], [31.9, 45.8, 4], [305.8, 436.0, 8], [422.6, 602.0, 4]], "BEB_cross_section_Å²": {"8 eV": 0.345, "10 eV": 1.05, "12 eV": 2.11, "15 eV": 4.08, "20 eV": 8.34, "30 eV": 14.6, "50 eV": 19.5, "70 eV": 20.4, "100 eV": 19.6, "200 eV": 15.3, "500 eV": 8.87, "1000 eV": 5.34}, "its_peak": {"eV": 70, "Å²": 20.4}, "BEB_rate_coefficient_for_Maxwellian_electrons_m³_per_s": {"kT = 2 eV": {"value": 1.3e-15, "with_the_methods'_highest_and_lowest_ionisation_energies": [1.3e-15, 1.5e-15]}, "kT = 3 eV": {"value": 7e-15, "with_the_methods'_highest_and_lowest_ionisation_energies": [7e-15, 7.5e-15]}, "kT = 5 eV": {"value": 3.5e-14, "with_the_methods'_highest_and_lowest_ionisation_energies": [3.5e-14, 3.6e-14]}, "kT = 10 eV": {"value": 1.5e-13, "with_the_methods'_highest_and_lowest_ionisation_energies": [1.5e-13, 1.6e-13]}}, "on_G₀W₀'s_levels": {"G₀W₀_levels_[binding_eV,kinetic_eV,electrons,make-up]": [[6.7, 22.1, 1, "70% Bi 6p, 22% N 2p"], [7.6, 41.7, 1, "73% N 2p"], [7.9, 42.1, 1, "72% N 2p"], [8.5, 35.6, 1, "58% N 2p"], [9.0, 31.0, 1, "46% N 2p, 30% Bi 6p"], [10.3, 32.1, 1, "33% N 2p, 29% Bi 6p"], [10.6, 33.0, 1, "34% N 2p, 27% Bi 6p"], [11.0, 38.5, 2, "46% N 2p"], [12.8, 33.9, 4, "53% C 2p, 33% H 1s"], [13.6, 27.9, 4, "59% C 2p, 38% H 1s"], [14.5, 25.5, 2, "47% C 2p, 27% H 1s"], [14.6, 35.2, 2, "50% C 2p, 27% N 2p"], [14.9, 32.9, 2, "48% C 2p, 25% N 2p"], [15.2, 27.1, 4, "51% C 2p, 24% H 1s"], [15.5, 27.0, 2, "48% C 2p, 22% N 2p"], [17.6, 28.9, 1, "29% Bi 6s, 23% C 2p"], [18.0, 30.7, 1, "27% Bi 6s, 22% C 2p"], [19.6, 39.9, 2, "32% H 1s, 22% C 2p"], [20.2, 28.3, 1, "25% Bi 6s"], [20.4, 25.4, 1, "33% Bi 6s, 20% N 2p"], [22.6, 38.0, 4, "48% C 2s, 32% H 1s"], [27.0, 46.3, 4, "44% N 2s, 26% C 2s"], [279.9, 435.5, 8, "99% C 1s", "DFT's"], [391.6, 601.5, 4, "100% N 1s", "DFT's"]], "BEB_cross_section_Å²": {"8 eV": 0.345, "10 eV": 1.4, "12 eV": 2.75, "15 eV": 5.21, "20 eV": 10.3, "30 eV": 17.3, "50 eV": 22.4, "70 eV": 23.2, "100 eV": 22.1, "200 eV": 17.1, "500 eV": 9.81, "1000 eV": 5.89}, "its_peak": {"eV": 68, "Å²": 23.2}, "BEB_rate_coefficient_for_Maxwellian_electrons_m³_per_s": {"kT = 2 eV": 1.7e-15, "kT = 3 eV": 8.8e-15, "kT = 5 eV": 4.3e-14, "kT = 10 eV": 1.8e-13}, "agreement": "Its first level, at 6.68 eV, is 2% above ωB97M-V's vertical ionisation energy without its spin–orbit shift. Its peak is 14% above that on Hartree–Fock's levels, and its rate at kT = 3 eV is 26% above theirs."}, "in_ωB97M-V": {"dipole_moment_D": 0.91, "mean_polarisability_Å³": 18.5}, "atoms_in_ωB97X-D3(BJ)_Å": "Bi 0.000 0.000 0.000; C 0.309 0.921 -2.930; N 0.772 -0.056 -1.965; C 0.984 -1.370 -2.534; H 1.080 1.096 -3.705; H 0.106 1.880 -2.430; H -0.618 0.601 -3.452; H 0.079 -1.790 -3.021; H 1.313 -2.080 -1.756; H 1.780 -1.338 -3.302; C -0.134 2.752 1.293; N 0.467 2.052 0.178; C 1.816 2.493 -0.117; H 0.453 2.672 2.232; H -0.237 3.830 1.066; H -1.148 2.365 1.492; H 2.493 2.419 0.760; H 2.242 1.887 -0.931; H 1.815 3.550 -0.445", "run_times": ["ωB97X-D3(BJ) relaxations of a neutral species, with its vibrations, and its single points in four functionals and with spin–orbit coupling, and its ions at that structure, its Hartree–Fock orbitals and its dipole in small fields, in PySCF (19 atoms): 1,662 s on 8 vCPUs (AMD EPYC).", "ωB97X-D3(BJ) single points of a neutral and its cation, with the neutral's Hartree–Fock orbitals and G0W0 levels, in PySCF (19 atoms): 190 s on 8 vCPUs (Intel Xeon)."]}